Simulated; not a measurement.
{"formula": "Au2O3", "space_group": "Fdd2", "property": "point defect", "of": {"defect": "Nd on Au's site"}, "method": {"name": "r²SCAN supercell at one k-point, searched from several starting structures in PBEsol, relaxed in VASP, given its energies by single points in our DFT code, corrected for its size, and set against HSE06's band edges, with the 4f electrons of Nd held in the core, as many as Nd³⁺ has", "program": "VASP 6.6.1 for the supercells' structures, with our DFT code for their energies, our DFT code for the band edges and the permittivity, and pydefect 0.10.1 for the correction", "known_error": "This sort of defect wasn't checked systematically, but donors' levels deeper than 0.1 eV were 0.4 eV from measured ones on average, and anion vacancies' 0.6 eV; any level at which the 4f shell of Nd gains or loses an electron is missing, and so is any charge that needs one, and localised holes were up to 0.8 eV too deep; formation energies were 0.5 eV off for Schottky and Frenkel pairs, nearly all in halides, and a like calculation of neutral oxygen vacancies was 0.8 eV off. All those tests but the oxygen vacancies' had VASP's energies for the supercells, and not our DFT code's. The cells weren't relaxed again in our DFT code, which would usually change the energies only slightly. A capture's relaxation and emission peak are more sensitive to that."}, "notes": ["Charges from +2 to −2 were calculated, in a supercell of 80 atoms whose images lie 10.5 Å apart. There, at one mean-value k-point, away from Γ, VASP relaxed 17 defect structures with PBEsol, and then, with r²SCAN, the best at each charge that the defect held. A relaxation stops, often at its first step in the second functional, once it is predicted to gain under 4 meV more in the first or 8 meV in the second, and that gain is counted. One that runs out of steps may have up to 50 meV left. The size correction (after Kumagai and Oba) uses a static permittivity of 6.1 to 11.2 by axis.", "The 4f electrons of Nd are held in the core, so any band edge, level or trapping that they would bring is left out.", "An electron that might trap itself beside it wasn't sought. Only the nearest neighbours are listed, so longer bonds may be left out. HSE06 often makes so wide a gap too narrow, by a few tenths of an eV or, in the widest, by over 2 eV, so levels may lie further from one edge or both than is given, and one just inside the true gap may be missed. The edges' error also passes into the formation energies of charged states, and of those with a shallow or localised carrier.", "The remaining notes are on the crystal's structure and ground state.", "In our tests on compounds of Rh, Ir, Pd, Pt or Au with oxygen or a halogen, the gap in r²SCAN was typically 30 to 50% narrower than HSE06's, which may itself be too wide."], "caution": "Some of these results are doubtful; see the notes after them.", "values": {"host_band_gap_eV": 2.52, "stable_charges": null, "transition_levels": [{"charges": "+1/0", "above_valence_band_eV": null, "below_conduction_band_eV": null}], "formation_energy_with_fermi_level_at_valence_band_top_eV": {"+2": null, "+1": 1.24, "0": 1.53}, "formation_energy_with_fermi_level_in_mid_gap_eV": 1.53, "growth_for_these_energies": {"chemical_potentials_from_elements_at_0_K_eV": {"Nd": -9.46, "Au": 0.0}, "in_equilibrium_with": ["elemental Au", "solid NdAuO₃ (structure by analogy)"]}, "unpaired_electrons_outside_4f_shells": {"+1": 1, "0": 0}, "capture_of_a_carrier": {"charge_before": 1, "captures": "electron", "zero_phonon_line_eV": 2.23, "relaxation_energy_eV": 0.21, "mean_phonon_energy_meV": 37, "huang_rhys_factor": 5.7, "classical_barrier_to_nonradiative_capture_eV": 4.78, "emission_peak_if_radiative_eV": 2.01, "emission_width_at_300_K_eV": 0.27}}, "structure": {"cell": {"a": 10.539, "b": 12.871, "c": 3.907}, "sites": [["Au", "16b", 0.1168, 0.2045, 0], ["O", "8a", 0, 0, 0.0648], ["O", "16b", 0.0188, 0.3321, 0.1348]], "relaxed_in": "r²SCAN", "starting_structure": "a measured one from the Crystallography Open Database"}, "ground_state": {"method": "r²SCAN", "program": "our DFT code", "energy_above_hull_meV_per_atom": 0, "magnetic_order": "none"}, "notes_on_the_results": {"notes": ["Aligned by the mean electrostatic potential, HSE06's valence-band top lies 0.88 eV below r²SCAN's, and its conduction-band bottom 0.39 eV above r²SCAN's, whose gap is 1.25 eV with the supercell's settings. These values leave out spin–orbit coupling, which narrows the ground state's gap by 0.02 eV. Unless it is said below, a deep level stays put while those edges move, so its depth changes by that edge's shift.", "The formation energies and levels are from single points in our DFT code with r²SCAN, at the same k-point, on the structures that VASP relaxed: the perfect cell's and the defect's at charges of +2, +1 and 0, and also as the trapped hole distorts it. The elements' energies are our DFT code's too, as the chemical potentials are. The structures, the spins, the orbitals that decide which states count and the relaxation that follows a capture are VASP's. So are r²SCAN's own gap and band edges above. Our DFT code holds the 4f electrons of Nd in the core too, with an f projector that was set by agreement with VASP.", "At the level (+1/0) the hole is localised on a single O (one with 1 Au and 1 Nd neighbours). Its energy is taken from the orbital that it empties, in the distorted cell with that orbital filled, since r²SCAN would spread it out, and moves with the valence-band top from r²SCAN to HSE06.", "At a charge of 0, it has 6 O at 2.24 to 2.45 Å, where Au had 4 O at 1.96 to 2.07 Å, and lies 0.5 Å off the site. At a charge of +1 the defect has the localised hole. 58% of its orbital is on one O, with 12% on one Au nearby. The O's bond to Au, of 1.93 Å, shortens by 0.02 Å, and its bond to Nd, of 2.24 Å, lengthens by 0.15 Å.", "At a charge of +2 it or the atoms near it can rearrange, but the best such structure that was found didn't come out stable: it has 6 O at 2.27 to 2.40 Å, where Au had 4 O at 1.96 to 2.07 Å, and lies 1.1 Å off the site, and one O atom has moved 1.1 Å off its site, and two O have formed a bond of 1.50 Å.", "By these energies the crystal can't form from O₂ at 1000 K and 1 bar (−1.10 eV for O), so the growth that needs the least of that gas is taken, whether or not it is the best.", "At a charge of +1 the defect can capture an electron from the conduction-band bottom, which frees 2.23 eV. The atoms then move, by 2.4 amu^½ Å in mass-weighted distance, and give 0.21 eV to phonons, so the emission peaks at 2.01 eV. Of that relaxation, 0.03 eV is the correction for the cell's size, mostly for the ions' polarisation beyond it. The motion and its forces are only those within the cell. By the forces that set off that motion, the phonons' mean energy is 37 meV, and so the Huang–Rhys factor is 5.7. That makes the band 0.21 eV wide at half its height in the cold, and 0.27 eV at 300 K. The two states' parabolas cross 4.8 eV up, which is the classical barrier to capture without light. Any error in HSE06's gap passes into these energies. Stiff modes rule the phonons' mean energy, so the Huang–Rhys factor is a lower bound. This isn't the light of a transition within Nd's own d or f shells, which wasn't calculated. In our tests in GaN, this method's emission peaks were 0.15 to 0.9 eV too low.", "The supercell's shape and volume were held, and the strain around this Nd reaches its images, so the formation energies may be too high or too low.", "With two or more holes, this defect may have a lower structure than the search found, since the atoms around it can then bond or move in more ways than were tried. So the values that this is likeliest to change aren't given, and the others are for the structures that were found."]}, "run_times": {"this_property": ["Our DFT code, r²SCAN single point, 2 runs: 7 s (10 atoms, 81 k-points) and 63 s (80 atoms, 1 k-point) on 4 vCPUs.", "Our DFT code, r²SCAN single point, 4 runs (80 atoms, 1 k-point): from 16 s (charged cell) to 34 s (spin-polarised, charged cell) on 16 vCPUs (Intel Xeon), summing to 85 s.", "Our DFT code, HSE06 single point with band energies (10 atoms, 162 k-points, bands at 3 k-points): 98 s on 16 vCPUs (AMD EPYC).", "Our DFT code, r²SCAN single point with band energies, 2 runs (10 atoms, 192 k-points): 11 s (bands at 18 k-points) and 13 s (bands at 4 k-points) on 4 vCPUs.", "Our DFT code, r²SCAN DFPT Γ-point phonons, permittivity and Born charges with their ground state (10 atoms, 160 k-points, further k-points of its own for the field's response): 37 s on 16 vCPUs (AMD EPYC).", "pydefect, finite-size charge corrections, 21 runs: 2 to 5 s each on 4 vCPUs (AMD EPYC), summing to 57 s.", "Its runs, timed or not, include those on the perfect crystal, and any on an element, but not those behind its hull of competing phases."]}}